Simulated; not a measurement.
{"formula": "Sr3Pd4Al2", "space_group": "C2/m", "property": "Bader charges", "method": {"name": "r²SCAN, with Bader's analysis of the density", "program": "our DFT code", "known_error": "In our tests on over 100 crystals, our DFT code's and VASP's mean charges of an element differed by 0.01 e in the median, and by about 0.3 e at most, in perchlorates, where our DFT code's match a calculation with all the electrons."}, "notes": ["Sites are numbered by element in the order of the structure's list, and are given only where an element's atoms differ by 0.05 e or more.", "A Bader charge is not an oxidation state: in a salt it's usually smaller, and in an alloy it also counts how the atoms share the space.", "Our own script averages the atoms' charges, and gives any maximum of the density on a bond between two like atoms of a non-metal or metalloid to those atoms.", "Electrons between the atoms, as in an electride, count as an atom's unless the density has a maximum there."], "values": {"mean_charges_e": {"Sr": 1.34, "Pd": -1.58, "Al": 1.16}, "charges_of_unlike_sites_e": {"Sr1": 1.39, "Sr2": 1.31}, "mean_basin_volumes_Å3": {"Sr": 20.6, "Pd": 30.1, "Al": 15.0}}, "structure": {"cell": {"a": 11.274, "b": 4.294, "c": 8.918, "beta": 100.87}, "sites": [["Sr", "2a", 0, 0, 0], ["Sr", "4i", 0.3797, 0, 0.6157], ["Pd", "4i", 0.0951, 0, 0.6461], ["Pd", "4i", 0.2701, 0, 0.9117], ["Al", "4i", 0.319, 0, 0.2076]], "relaxed_in": "r²SCAN", "starting_structure": "a calculated one from the Alexandria database"}, "ground_state": {"method": "r²SCAN", "program": "our DFT code", "energy_above_hull_meV_per_atom": 8, "magnetic_order": "none"}, "run_times": {"this_property": ["Our DFT code, r²SCAN single point with Bader charges (9 atoms, 480 k-points): 12 s on 16 vCPUs (AMD EPYC)."]}}